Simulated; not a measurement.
{"formula": "Ba2Cu2ThS5", "space_group": "C2/m", "property": "dielectric response", "method": {"name": "r²SCAN perturbation theory, at 0 K", "program": "dft", "known_error": "In our tests against measurements, in r²SCAN, electronic permittivities over 5, in transition metals' compounds, were typically 16% too high (12 crystals), and static ones under 20 in those compounds were 13% off (10, mostly measured at room temperature)."}, "notes": ["In our tests on crystals that have gaps under 1.5 eV and no Pb or Bi, the electronic permittivity was up to 40% off.", "Our six compounds of Cu had electronic permittivities 15 to 38% too high.", "The indices and the reflectance, at normal incidence, hold well below the gap and above the vibrations, and the polarisability is by Clausius and Mossotti's relation. A single permittivity is a mean over directions, and the single index and the reflectance follow from the mean electronic permittivity. The principal indices are listed lowest first, and the birefringence is their spread.", "Tensors have x along a and y in the plane of a and b, and a Born tensor is that of the atom at its site's listed position, with a row for each direction of the field. An element's sites are numbered in the structure's order.", "The listed frequencies are harmonic, at Γ and transverse, with each degenerate set given once. Stability away from Γ wasn't calculated.", "The values leave out spin–orbit coupling.", "The remaining notes are on the crystal's structure and ground state.", "r²SCAN puts Cu's and Ag's filled d levels too high, so such a compound's gap is typically 0.6 to 1.1 eV too narrow, and can close."], "caution": "Some of these results are doubtful; see the notes after them.", "structure": {"cell": {"a": 13.657, "b": 4.128, "c": 9.44, "beta": 115.47}, "sites": [["Ba", "4i", 0.1759, 0, 0.6901], ["Cu", "4i", 0.4471, 0, 0.7014], ["Th", "2a", 0, 0, 0], ["S", "2d", 0, 0.5, 0.5], ["S", "4i", 0.1453, 0, 0.3127], ["S", "4i", 0.3867, 0, 0.0694]], "relaxed_in": "r²SCAN", "starting_structure": "a measured one from the Crystallography Open Database"}, "values": {"static_permittivity": 13.9, "electronic_permittivity": 6.28, "ionic_permittivity": 7.61, "refractive_index": 2.51, "principal_refractive_indices": [2.375, 2.566, 2.569], "birefringence": 0.195, "reflectance_below_the_gap": 0.184, "electronic_polarisability_Å3_per_formula_unit": 36.6, "static_permittivity_tensor": [[12.3, 0, -0.3], [0, 14.1, 0], [-0.3, 0, 15.3]], "electronic_permittivity_tensor": [[5.75, 0, -0.31], [0, 6.6, 0], [-0.31, 0, 6.47]], "born_charges_e": [{"site": "Ba", "mean": 2.88, "tensor": [[3.28, 0, 0.33], [0, 2.65, 0], [0.4, 0, 2.71]]}, {"site": "Cu", "mean": 0.54, "tensor": [[0.51, 0, -0.13], [0, 0.63, 0], [-0.29, 0, 0.49]]}, {"site": "Th", "mean": 4.58, "tensor": [[2.71, 0, -0.38], [0, 5.72, 0], [-0.43, 0, 5.32]]}, {"site": "S1", "mean": -2.27, "tensor": [[-2.27, 0, -0.2], [0, -2.09, 0], [0.07, 0, -2.46]]}, {"site": "S2", "mean": -2.23, "tensor": [[-1.82, 0, -0.17], [0, -2.09, 0], [-0.39, 0, -2.79]]}, {"site": "S3", "mean": -2.34, "tensor": [[-2.2, 0, 0.26], [0, -3.0, 0], [0.47, 0, -1.84]]}], "infrared_active_frequencies_cm-1": [63, 67, 79, 82, 94, 120, 180, 182, 189, 206, 221, 230, 244, 256, 333], "permittivity_that_each_adds": [0.06, 1.3, 0.06, 0.2, 0.93, 0.03, 0.62, 0.81, 1.55, 1.22, 0.01, 0.23, 0.29, 0.29, 0.02], "other_optical_frequencies_cm-1": [68, 72, 86, 91, 106, 152, 189, 211, 224, 227, 255, 299], "highest_polar_longitudinal_frequency_cm-1": 337}, "ground_state": {"method": "r²SCAN", "program": "dft", "energy_above_hull_meV_per_atom": 0, "magnetic_order": "none"}, "notes_on_the_results": {"notes": ["The k-mesh may be coarse for the vibrations. It wasn't refined further, since a small error in their forces would change the static permittivity by under 4%.", "The least direct gap is only 1.24 eV in r²SCAN, whose gaps are usually too narrow, so the electronic permittivity and the figures that grow with it may be too large. In our tests r²SCAN's ε∞ was 7% above measurement in GaAs, but 29% in Cu₂O, whose band edge has d states.", "Of the 7.61 that the ions add to the mean permittivity, 1.55 comes from the vibration at 189 cm⁻¹ (kinetic energy 83% S and 15% Th), 1.30 from that at 67 cm⁻¹ (57% Ba, 15% Cu, 15% Th and 13% S) and 1.22 from that at 206 cm⁻¹ (77% S and 14% Th). The polar vibrations' mean frequency, weighted by what each adds and taken over inverse squares, is 116 cm⁻¹.", "The lowest optical vibration's kinetic energy is 50% Ba, 33% Th and 11% S, and the highest one's 91% S.", "The structure's symmetry forbids piezoelectricity."]}, "run_times": {"this_property": ["r²SCAN DFPT Γ-point phonons, permittivity and Born charges with their ground state (10 atoms, 108 k-points, further k-points of its own for the field's response): 62 s on 16 vCPUs (AMD EPYC)."]}}